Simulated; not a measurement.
{"formula": "La2YBi3", "space_group": "I4/mmm", "property": "Bader charges", "method": {"name": "r²SCAN+rVV10, with Bader's analysis of the density", "program": "our DFT code", "known_error": "In our tests on over 100 crystals, our DFT code's and VASP's mean charges of an element differed by 0.01 e in the median, and by about 0.3 e at most, in perchlorates, where our DFT code's match a calculation with all the electrons."}, "notes": ["Sites are numbered by element in the order of the structure's list, and are given only where an element's atoms differ by 0.05 e or more.", "A Bader charge is not an oxidation state: in a salt it's usually smaller, and in an alloy it also counts how the atoms share the space.", "Our own script averages the atoms' charges, and gives any maximum of the density on a bond between two like atoms of a non-metal or metalloid to those atoms.", "Electrons between the atoms, as in an electride, count as an atom's unless the density has a maximum there.", "The values leave out spin–orbit coupling."], "caution": "The crystal's structure or ground state is in some doubt; see the notes after the results.", "structure": {"cell": {"a": 4.618, "c": 19.525}, "sites": [["La", "4e", 0, 0, 0.3337], ["Y", "2a", 0, 0, 0], ["Bi", "2b", 0, 0, 0.5], ["Bi", "4e", 0, 0, 0.1632]], "relaxed_in": "r²SCAN+rVV10", "starting_structure": "a calculated one from the Alexandria database"}, "values": {"mean_charges_e": {"La": 1.54, "Y": 1.72, "Bi": -1.6}, "charges_of_unlike_sites_e": {"Bi1": -1.65, "Bi2": -1.58}, "mean_basin_volumes_Å3": {"La": 24.6, "Y": 18.7, "Bi": 46.8}}, "ground_state": {"method": "r²SCAN+rVV10", "program": "our DFT code", "energy_above_hull_meV_per_atom": 22, "magnetic_order": "none"}, "notes_on_the_results": {"notes": ["The remaining notes are on the crystal's structure and ground state.", "Another structure of this formula, one from OQMD in space group P-3m1, lies 16 meV per atom below the crystal.", "Spin–orbit coupling takes the ground state's density of states at the Fermi level from 0.10 to 0.16 per eV per atom."]}, "run_times": {"this_property": ["Our DFT code, r²SCAN+rVV10 single point with Bader charges (6 atoms, 512 k-points): 39 s on 4 vCPUs (Intel Xeon)."]}}